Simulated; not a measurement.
{"formula": "HgCd3Cl8", "space_group": "R-3m", "property": "point defect", "of": {"defect": "Pm on Hg's site"}, "method": {"name": "HSE06 supercell at one k-point, with the atoms held where r²SCAN+rVV10 left them after a search in PBEsol, and corrected for its size, with the 4f electrons of Pm held in the core, as many as Pm³⁺ has", "program": "VASP 6.6.1, with our DFT code for the band gap and the permittivities, and pydefect 0.10.1 for the correction", "known_error": "This sort of defect wasn't checked systematically, but donors' levels deeper than 0.1 eV were 0.3 eV from measured ones on average, and anion vacancies' 0.5 eV; any level at which the 4f shell of Pm gains or loses an electron is missing, and so is any charge that needs one."}, "notes": ["Charges from +1 to −1 were calculated, in a supercell of 48 atoms whose images lie 10.6 Å apart. There, at one mean-value k-point, away from Γ, VASP relaxed eleven defect structures with PBEsol, and then, with r²SCAN+rVV10, the best at each charge that the defect held. A relaxation stops, often at its first step in the second functional, once it is predicted to gain under 4 meV more in the first or 8 meV in the second, and that gain is counted. One that runs out of steps may have up to 50 meV left. The size correction (after Kumagai and Oba) uses a static permittivity of 4.0 to 8.5 by axis.", "The 4f electrons of Pm are held in the core, so any band edge, level or trapping that they would bring is left out.", "This Pm has its usual valence at a charge of +1, so at −1 the last electrons may be trapped on the host's atoms beside it. Only the nearest neighbours are listed, so longer bonds may be left out.", "The remaining notes are on the crystal's structure and ground state.", "The gap of a halide in r²SCAN+rVV10 is typically 25 to 35% too narrow, by our tests."], "caution": "Some of these results are doubtful; see the notes after them.", "structure": {"cell": {"a": 7.7, "c": 17.432}, "sites": [["Hg", "3a", 0, 0, 0], ["Cd", "9e", 0.5, 0, 0], ["Cl", "6c", 0, 0, 0.2511], ["Cl", "18h", 0.1641, 0.8359, 0.5838]], "relaxed_in": "r²SCAN+rVV10", "starting_structure": "a calculated one from the Alexandria database"}, "values": {"host_band_gap_eV": 3.78, "stable_charges": null, "transition_levels": [{"charges": "+1/-1", "above_valence_band_eV": null, "below_conduction_band_eV": null}]}, "ground_state": {"method": "r²SCAN+rVV10", "program": "our DFT code", "energy_above_hull_meV_per_atom": 8, "magnetic_order": "none"}, "notes_on_the_results": {"notes": ["VASP then ran HSE06 on three of the defect's structures and on the perfect cell, with the atoms held. Those are the states that were stable in r²SCAN or might become so, and the hybrid hasn't tested any other charge. The valence-band top is the perfect cell's highest level, moved by r²SCAN's step from its k-point to the true top, and the gap of 3.8 eV is HSE06's by our DFT code. These values leave out spin–orbit coupling, which narrows the ground state's gap by 0.04 eV.", "As the Fermi level rises through the gap, the defect's charge seems to go from +1 to −1. (+1/−1) isn't settled: at a charge of 0, the study in r²SCAN, with self-interaction taken out, traps its electron, and the hybrid binds it less than that study does, and by under 0.6 eV if at all, on a structure from that study. Whatever that state's energy, the charges +1 and −1 cross 3.30 eV above the valence-band top and 0.48 eV below the conduction-band bottom, so the donor level is at least that deep. The charge of −1 may not be stable at all, since the state at a charge of 0 may lie lower.", "Counting from the valence-band top, the study from r²SCAN+rVV10's energies, in the same gap, has (+1/0) at 2.84 eV; (0/−1) unsettled at 3.59 eV. That study's energy at a charge of 0 isn't plain r²SCAN's, whose self-interaction tends to spread a carrier. The trapped electron's energy is taken from its orbital, as calculated in the same structure without that carrier. Not all of that study's levels are settled.", "At a charge of +1, it has 6 Cl at 2.68 to 2.79 Å, where Hg had 6 Cl at 2.68 Å, and lies 0.6 Å off the site. At a charge of −1, it has 6 Cl at 2.66 to 2.73 Å, where Hg had 6 Cl at 2.68 Å.", "With self-interaction taken out, the study in r²SCAN traps an electron 0.94 eV from the conduction-band bottom, at a charge of 0. Methods can differ by half an eV or more on such a carrier, even on one structure.", "These further numbers aren't settled. A state at a charge of 0 isn't counted, since a carrier is bound less than in r²SCAN with its self-interaction taken out. If it is counted, then by HSE06's own states, at +1, 0 and −1, the metastable (+1/0) lies 0.35 eV below the conduction-band bottom.", "HSE06 often makes so wide a gap too narrow, by a few tenths of an eV or, in the widest, by over 2 eV, so levels may lie further from one edge or both than is given, and one just inside the true gap may be missed."]}, "run_times": {"this_property": ["Our DFT code, r²SCAN single point, 2 runs (12 atoms): 9 s (50 k-points) and 17 s (5×5×5 k-mesh) on 4 vCPUs (Intel Xeon).", "Our DFT code, r²SCAN single point with band energies, 3 runs (12 atoms): from 5 s (50 k-points, bands at 4 k-points) to 10 s (50 k-points, bands at 49 k-points) on 4 vCPUs, summing to 23 s.", "Our DFT code, HSE06 single point with band energies (12 atoms, 50 k-points, bands at 1 k-point): 35 s on 16 vCPUs (AMD EPYC).", "Our DFT code, r²SCAN DFPT Γ-point phonons, permittivity and Born charges with their ground state (12 atoms, 4×4×4 k-mesh, further k-points of its own for the field's response): 29 s on 16 vCPUs (AMD EPYC).", "pydefect, finite-size charge corrections, 17 runs: 2 to 3 s each on 4 vCPUs, summing to 39 s.", "Its runs, timed or not, include those on the perfect crystal, and the semilocal search for the defect's structures."]}}